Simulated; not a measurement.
{"material": "HfO2 with Y on 6.25% of the cation sites and compensating vacancies on 1.56% of the O sites, as a (001) film at -1% biaxial strain", "wanted": "its permittivity, stiffness and piezoelectric constants", "series": ["Fluorite oxides with 2 Y on cation sites and 1 anion vacancy, in a cell of 32 formula units, as a (001) film at -1% strain: the host changes", "HfO2 with 2 X on cation sites and 1 anion vacancy, in a cell of 32 formula units, as a (001) film at -1% strain: the element X changes", "HfO2 with 2 Y on cation sites and 1 anion vacancy, in a cell of 32 formula units, as a (001) film: the strain changes"], "method": "Plane-wave PAW DFT in our DFT code, at 0 K, in a neutral periodic cell of 32 formula units, Hf30Y2O63, with a smooth cutoff centred at 570 eV (510 in HSE06). Structures were searched with the learned potential PET-MAD, and relaxed on the forces of r²SCAN+rVV10. The cations are in one fixed quasi-random arrangement. Vacancies and guest anions are on the lowest sites that a search of each stress-free phase found. The search for the tetragonal phase leans against forms in which Hf and Zr lose their eighth bond, so such a form can lie lower. The film is a bulk cell with no surfaces, whose plane is held at this strain from the same composition's stress-free polar phase (positive is tensile). It can stretch and shear out of that plane. The other phases are clamped to that plane, each in the lowest of the orientations that fit it best. One that wasn't found may last in an orientation that fits less well. Values in r²SCAN, PBEsol and LDA are each relaxed again in that functional, on its own lattice. Gaps are between the last filled and the first empty level on four k-points that include Γ, after a search for lower electronic states, and HSE06's are on the r²SCAN+rVV10 structures. Optical permittivities and Born charges are by perturbation theory, on k-points that our DFT code refines. The ions' harmonic response, the stiffness and the Berry phases are by finite differences on the k-point (¼, ¼, ¼).", "definitions": "Permittivities are relative and at fixed strain, stiffnesses are at fixed field, and piezoelectric constants are the proper ones. All are those of one domain, with no part from moving walls, hopping defects or a change of phase. Axes 1, 2 and 3 are x, y and z, which lie along or near each cell's a, b and c. In the polar phase a is the long axis, and c points along the polarisation as counted from the fluorite structure. The tetragonal phase has a cell like the fluorite's, and its fourfold axis is that of its largest shift, which is usually a. d33f is along the normal of the film, with the plane across it clamped. A mean is a third of the trace. Stiffnesses are the slopes of the stress in the strained state, and C13 is that of σ3. The effective polar frequency is that at which one vibration with all the Born charges' strength would give the ions' part of the permittivity. The shifts are means along axis 3, for a field or a strain along it, and linearity is tested only there. Coordinations are Hoppe's effective ones.", "known_errors": ["Mean errors of r²SCAN+rVV10 against measurements at room temperature, with marks that were set beforehand: monoclinic and polar fluorites' static permittivity, 17% on 4 values (mark 25%); bulk yttria-stabilised zirconia's static permittivity, 21% on 4 values (mark 20%) and 44% on 1 change with doping, which misses; doped tetragonal and cubic films' static permittivity, 41% on 6 values (mark 25%), which misses; yttria-stabilised zirconia's optical permittivity, 9% on 1 value (mark 10%).", "For HfO2 and its alloys alone, the sizes were off by these amounts: static permittivity −31 to +145% (8 values).", "For ZrO2 and its alloys alone, the sizes were off by these amounts: static permittivity −11 to +27% (6 values); optical permittivity +9% (1 value).", "Laboratories differ by up to about half on these permittivities. Stiffnesses, piezoelectric constants, strained films and uncompensated vacancies weren't checked against measurements.", "Against denser k-meshes, in one or two doped cells, the semilocal permittivities, stiffnesses and e33 moved by 0.2% at most, and the shears' e by under 2%, but the one k-point splits tetragonal HfO2's two equal principal values by up to 6%.", "In 16 polar cells VASP, along our DFT code's patterns of shifts, differed on average by 2.9% in the ions' part of ε33, 3.7% in e33 and 0.6% in C33.", "In 3 doped hafnias, the standard deviation between two or three quasi-random arrangements was 0 to 2% in the monoclinic phase's mean static permittivity, 1 to 5% in the polar one's, 18 to 39% in the tetragonal one's and 7 to 43% in e33.", "In 5 doped zirconias, the standard deviation between two or three quasi-random arrangements was 0 to 1% in the monoclinic phase's mean static permittivity, 1 to 10% in the polar one's, 2 to 7% in the tetragonal one's and 3 to 32% in e33."], "doubts": ["Some of these results are doubtful; see the notes after them."], "phases": {"polar orthorhombic (Pca2₁)": {"mean_static_permittivity": {"r²SCAN+rVV10": 20.3, "r²SCAN": 20.8, "PBEsol": 21.5, "LDA": 20.5}, "static_permittivity_normal_to_the_film": {"r²SCAN+rVV10": 21.6, "r²SCAN": 22.1, "PBEsol": 22.5, "LDA": 21.5}, "static_permittivity_11_22_33": {"r²SCAN+rVV10": [18.0, 21.2, 21.6], "r²SCAN": [18.4, 21.9, 22.1], "PBEsol": [19.1, 22.9, 22.5], "LDA": [18.2, 21.9, 21.5]}, "mean_optical_permittivity": {"r²SCAN+rVV10": 4.67, "r²SCAN": 4.65, "PBEsol": 5.07, "LDA": 5.09}, "e33_C_per_m2": {"r²SCAN+rVV10": -1.09, "r²SCAN": -0.93, "PBEsol": -1.0, "LDA": -1.17}, "e31_C_per_m2": {"r²SCAN+rVV10": -0.97, "r²SCAN": -1.13, "PBEsol": -0.93, "LDA": -0.72}, "e32_C_per_m2": {"r²SCAN+rVV10": -1.38, "r²SCAN": -1.34, "PBEsol": -1.32, "LDA": -1.33}, "e15_C_per_m2": {"r²SCAN+rVV10": -0.08, "r²SCAN": -0.13, "PBEsol": -0.07, "LDA": -0.01}, "e24_C_per_m2": {"r²SCAN+rVV10": 0.68, "r²SCAN": 0.67, "PBEsol": 0.72, "LDA": 0.75}, "d33f_pm_per_V": {"r²SCAN+rVV10": -2.67, "r²SCAN": -2.26, "PBEsol": -2.56, "LDA": -2.87}, "C11_C22_C33_GPa": {"r²SCAN+rVV10": [424, 404, 410], "r²SCAN": [409, 404, 412], "PBEsol": [405, 387, 394], "LDA": [436, 405, 410]}, "C23_C13_C12_GPa": {"r²SCAN+rVV10": [140, 133, 178], "r²SCAN": [139, 126, 170], "PBEsol": [137, 131, 173], "LDA": [146, 147, 190]}, "C44_C55_C66_GPa": {"r²SCAN+rVV10": [94, 92, 134], "r²SCAN": [92, 88, 130], "PBEsol": [87, 86, 126], "LDA": [91, 93, 135]}, "gap_eV": {"r²SCAN+rVV10": 3.82, "r²SCAN": 3.91, "PBEsol": 3.42, "LDA": 3.37, "HSE06": 4.94}, "lattice_constants_A": {"r²SCAN+rVV10": [5.192, 4.984, 5.106], "r²SCAN": [5.208, 4.995, 5.121], "PBEsol": [5.189, 4.983, 5.105], "LDA": [5.142, 4.943, 5.062]}, "what_explains_them_in_r²SCAN+rVV10": {"angles_deg": [89.7, 89.9, 90.0], "volume_per_cation_site_A3": 33.03, "density_g_per_cm3": 10.274, "by_element": {"Y": {"coordination": 6.4, "bond_A": 2.245, "bader_charge_e": 2.23, "mean_born_charge_e": 3.97, "shift_against_O_pm_per_MV_per_cm": 0.92, "shift_against_O_pm_per_percent_of_strain": -1.53}, "Hf": {"coordination": 6.7, "bond_A": 2.122, "bader_charge_e": 2.72, "mean_born_charge_e": 5.17, "shift_against_O_pm_per_MV_per_cm": 0.69, "shift_against_O_pm_per_percent_of_strain": -0.85}, "O": {"coordination": 3.4, "bond_A": 2.125, "bader_charge_e": -1.37, "mean_born_charge_e": -2.59}}, "mean_stress_in_the_plane_GPa": -4.8, "anions'_mean_polar_shift_A": 0.278, "vacancies'_and_guest_anions'_sites": [{"what": "anion vacancy", "bonded_sites": ["Hf", "Hf", "Y"], "nearest_dopant_A": 2.0}], "effective_polar_frequency_per_cm": 315, "ions'_part_of_the_permittivity_33": {"linear": 17.0, "between fields of ±1 MV/cm": 17.0}, "with_the_ions_clamped": {"e33_C_per_m2": 0.6, "C33_GPa": 454}, "ions'_part_of_e33_C_per_m2": {"linear": -1.69, "between strains of ±0.5%": -1.69}}}, "tetragonal (P4₂/nmc)": {"orientation": "It has its fourfold axis in the film's plane.", "mean_static_permittivity": {"r²SCAN+rVV10": 57.7, "r²SCAN": 33.4, "PBEsol": 61.1, "LDA": 42.2}, "static_permittivity_normal_to_the_film": {"r²SCAN+rVV10": 78.0, "r²SCAN": 38.9, "PBEsol": 82.0, "LDA": 54.1}, "static_permittivity's_principal_values": {"r²SCAN+rVV10": [19.3, 50.7, 103.0], "r²SCAN": [20.3, 33.1, 46.8], "PBEsol": [20.6, 54.7, 108.0], "LDA": [20.6, 45.6, 60.4]}, "mean_optical_permittivity": {"r²SCAN+rVV10": 4.71, "r²SCAN": 4.66, "PBEsol": 5.11, "LDA": 5.15}, "gap_eV": {"r²SCAN+rVV10": 4.91, "r²SCAN": 5.01, "PBEsol": 4.36, "LDA": 4.3, "HSE06": 6.03}, "lattice_constants_A": {"r²SCAN+rVV10": [5.192, 4.984, 5.089], "r²SCAN": [5.208, 4.995, 5.119], "PBEsol": [5.189, 4.983, 5.085], "LDA": [5.142, 4.943, 5.039]}, "share_of_Hf_and_Zr_with_eight_bonds_of_those_that_vacancies_allow": {"r²SCAN+rVV10": 0.95, "r²SCAN": 0.42, "PBEsol": 0.95, "LDA": 0.99}, "what_explains_them_in_r²SCAN+rVV10": {"angles_deg": [90.6, 89.8, 90.0], "volume_per_cation_site_A3": 32.92, "density_g_per_cm3": 10.31, "by_element": {"Y": {"coordination": 7.7, "bond_A": 2.306, "bader_charge_e": 2.26, "mean_born_charge_e": 3.97, "shift_against_O_pm_per_MV_per_cm": 2.9}, "Hf": {"coordination": 6.6, "bond_A": 2.134, "bader_charge_e": 2.73, "mean_born_charge_e": 5.24, "shift_against_O_pm_per_MV_per_cm": 3.58}, "O": {"coordination": 3.4, "bond_A": 2.142, "bader_charge_e": -1.37, "mean_born_charge_e": -2.62}}, "mean_stress_in_the_plane_GPa": -2.8, "anions'_mean_tetragonal_shift_along_a_b_c_A": [0.23, 0.0, 0.05], "vacancies'_and_guest_anions'_sites": [{"what": "anion vacancy", "bonded_sites": ["Hf", "Hf", "Hf", "Hf"], "nearest_dopant_A": 4.0}], "effective_polar_frequency_per_cm": 171, "ions'_part_of_the_permittivity_33": {"linear": 73.2, "between fields of ±1 MV/cm": 87.2}}}, "monoclinic (P2₁/c)": {"orientation": "It has its long axis (when stress-free) along the film's normal and its twofold axis in the film's plane.", "mean_static_permittivity": {"r²SCAN+rVV10": 16.7, "r²SCAN": 17.1, "PBEsol": 17.6, "LDA": 16.8}, "static_permittivity_normal_to_the_film": {"r²SCAN+rVV10": 14.5, "r²SCAN": 14.8, "PBEsol": 15.1, "LDA": 14.4}, "static_permittivity's_principal_values": {"r²SCAN+rVV10": [14.1, 17.7, 18.3], "r²SCAN": [14.4, 18.2, 18.6], "PBEsol": [14.8, 18.6, 19.3], "LDA": [14.1, 17.7, 18.6]}, "mean_optical_permittivity": {"r²SCAN+rVV10": 4.55, "r²SCAN": 4.51, "PBEsol": 4.92, "LDA": 4.94}, "gap_eV": {"r²SCAN+rVV10": 4.03, "r²SCAN": 4.12, "PBEsol": 3.61, "LDA": 3.53, "HSE06": 5.15}, "lattice_constants_A": {"r²SCAN+rVV10": [5.192, 4.984, 5.305], "r²SCAN": [5.208, 4.995, 5.337], "PBEsol": [5.189, 4.983, 5.32], "LDA": [5.142, 4.943, 5.271]}, "what_explains_them_in_r²SCAN+rVV10": {"angles_deg": [98.3, 90.0, 90.0], "volume_per_cation_site_A3": 33.96, "density_g_per_cm3": 9.993, "by_element": {"Y": {"coordination": 6.3, "bond_A": 2.225, "bader_charge_e": 2.22, "mean_born_charge_e": 3.93, "shift_against_O_pm_per_MV_per_cm": 0.45}, "Hf": {"coordination": 6.6, "bond_A": 2.115, "bader_charge_e": 2.71, "mean_born_charge_e": 5.11, "shift_against_O_pm_per_MV_per_cm": 0.4}, "O": {"coordination": 3.4, "bond_A": 2.12, "bader_charge_e": -1.36, "mean_born_charge_e": -2.56}}, "mean_stress_in_the_plane_GPa": -5.3, "vacancies'_and_guest_anions'_sites": [{"what": "anion vacancy", "bonded_sites": ["Hf", "Hf", "Y"], "nearest_dopant_A": 2.0}], "effective_polar_frequency_per_cm": 352, "ions'_part_of_the_permittivity_33": {"linear": 10.1, "between fields of ±1 MV/cm": 10.1}}}}, "changes": {"from": "HfO2 with Y on 6.25% of the cation sites and compensating vacancies on 1.56% of the O sites, as a (001) film at 0% biaxial strain", "the polar phase's static permittivity normal to the film": {"r²SCAN+rVV10": -0.4, "r²SCAN": -0.6, "PBEsol": -0.5, "LDA": -0.2, "methods_agree_on_the_sign": "too close to tell"}, "the polar phase's e33, in C/m²": {"r²SCAN+rVV10": 0.25, "r²SCAN": 0.28, "PBEsol": 0.26, "LDA": 0.23, "methods_agree_on_the_sign": "yes"}, "the polar phase's d33 with its plane clamped, in pm/V": {"r²SCAN+rVV10": 0.75, "r²SCAN": 0.82, "PBEsol": 0.79, "LDA": 0.72, "methods_agree_on_the_sign": "yes"}, "the tetragonal phase's static permittivity normal to the film, with its fourfold axis in the film's plane": {"r²SCAN+rVV10": 30.0, "r²SCAN": 5.8, "PBEsol": 49.9, "LDA": 17.1, "methods_agree_on_the_sign": "yes", "note": "In at least one method the other case's tetragonal cell is far from its pure phase."}, "the monoclinic phase's static permittivity normal to the film, with its long axis (when stress-free) along the film's normal and its twofold axis in the film's plane": {"r²SCAN+rVV10": -0.2, "r²SCAN": -0.3, "PBEsol": -0.2, "LDA": -0.2, "methods_agree_on_the_sign": "too close to tell"}}, "r²SCAN+rVV10_structure_of_the_polar_phase": {"cell_A": [[10.384, 0.0, 0.0], [0.0, 9.968, 0.0], [0.012, 0.056, 10.212]], "fractional_positions": {"Y": "0.9878 0.9956 0.9964; 0.7647 0.4880 0.7425", "Hf": "0.9839 0.9903 0.5017; 0.0182 0.7561 0.7499; 0.0191 0.7589 0.2499; 0.9836 0.4900 0.9995; 0.9847 0.4897 0.4969; 0.0158 0.2590 0.7500; 0.0181 0.2609 0.2509; 0.7652 0.9859 0.7466; 0.7686 0.9942 0.2539; 0.7399 0.7683 0.0181; 0.7349 0.7599 0.4971; 0.7671 0.4907 0.2504; 0.7339 0.2585 0.0022; 0.7339 0.2557 0.4981; 0.4836 0.9916 0.9971; 0.4824 0.9934 0.4967; 0.4986 0.7644 0.7413; 0.5150 0.7594 0.2486; 0.4859 0.4894 0.0038; 0.4863 0.4872 0.5032; 0.5168 0.2558 0.7517; 0.5167 0.2592 0.2503; 0.2604 0.9925 0.7498; 0.2663 0.9915 0.2483; 0.2338 0.7571 0.9999; 0.2316 0.7580 0.4980; 0.2686 0.4876 0.7508; 0.2685 0.4909 0.2523; 0.2327 0.2623 0.0042; 0.2335 0.2582 0.5002", "O": "0.8588 0.8447 0.8725; 0.8808 0.8483 0.6250; 0.8706 0.8539 0.3773; 0.8777 0.8505 0.1338; 0.9328 0.5925 0.8228; 0.8213 0.5896 0.5521; 0.9375 0.5860 0.3115; 0.8117 0.5868 0.0610; 0.8742 0.3428 0.8783; 0.8836 0.3499 0.6212; 0.8679 0.3538 0.3745; 0.8820 0.3574 0.1271; 0.9311 0.0839 0.7974; 0.8111 0.0813 0.5625; 0.9353 0.0903 0.3214; 0.8108 0.0933 0.0784; 0.6169 0.8617 0.8730; 0.6267 0.8918 0.6242; 0.6166 0.8938 0.3752; 0.6308 0.9022 0.1267; 0.5820 0.6471 0.5935; 0.6852 0.6634 0.3166; 0.5708 0.6598 0.0693; 0.6157 0.3909 0.8779; 0.6272 0.3827 0.6200; 0.6195 0.3971 0.3742; 0.6323 0.3949 0.1268; 0.6792 0.1486 0.8271; 0.5660 0.1550 0.5716; 0.6816 0.1610 0.3210; 0.5613 0.1621 0.0692; 0.3634 0.8553 0.8721; 0.3770 0.8564 0.6197; 0.3668 0.8534 0.3719; 0.3857 0.8545 0.1211; 0.4486 0.5893 0.8235; 0.3254 0.5942 0.5753; 0.4364 0.5909 0.3251; 0.3200 0.5902 0.0726; 0.3691 0.3539 0.8758; 0.3821 0.3524 0.6263; 0.3706 0.3545 0.3776; 0.3812 0.3538 0.1276; 0.4338 0.0832 0.8155; 0.3149 0.0893 0.5692; 0.4343 0.0890 0.3185; 0.3169 0.0873 0.0660; 0.1212 0.8868 0.8684; 0.1311 0.8950 0.6222; 0.1181 0.8962 0.3750; 0.1392 0.8887 0.1283; 0.1890 0.6558 0.8186; 0.0695 0.6575 0.5699; 0.1849 0.6590 0.3217; 0.0645 0.6622 0.0668; 0.1203 0.3962 0.8760; 0.1344 0.3957 0.6266; 0.1207 0.3956 0.3757; 0.1335 0.4039 0.1271; 0.1801 0.1577 0.8261; 0.0663 0.1614 0.5674; 0.1867 0.1614 0.3200; 0.0710 0.1722 0.0778"}}, "notes_on_the_results": {"doubts": ["In r²SCAN the tetragonal cell has distorted with the cell's own period, and only 42% of the Hf and Zr that could have eight bonds keep them. That can halve its permittivity. The other methods are in a less distorted form.", "The methods disagree widely on the tetragonal phase's mean static permittivity: from 33.4 to 61.1."]}, "run_times": ["one phase's search with PET-MAD, and its r²SCAN+rVV10 relaxations in our DFT code, 3 runs (95 atoms): 756 to 1,658 s each on 4 vCPUs (AMD EPYC).", "one phase's search with PET-MAD, and its r²SCAN+rVV10 relaxations in our DFT code, 3 runs (95 atoms): 1,033 to 1,772 s each on 8 vCPUs (AMD EPYC).", "one phase's r²SCAN+rVV10 relaxations in our DFT code as a clamped film, with starts and steps from PET-MAD, 3 runs (95 atoms): 135 to 482 s each on 8 vCPUs (Intel Xeon).", "r²SCAN+rVV10 relaxations and responses to fields and strains, for 3 phases, in our DFT code (95 atoms): 16,374 s on 16 vCPUs (Intel Xeon).", "the phases relaxed again in r²SCAN, in our DFT code, with steps from PET-MAD (95 atoms): 293 s on 8 vCPUs (Intel Xeon).", "r²SCAN relaxations and responses to fields and strains, for 3 phases, in our DFT code (95 atoms): 3,721 s on 16 vCPUs (Intel Xeon).", "the phases relaxed again in PBEsol, in our DFT code, with steps from PET-MAD (95 atoms): 149 s on 8 vCPUs (Intel Xeon).", "PBEsol relaxations and responses to fields and strains, for 3 phases, in our DFT code (95 atoms): 3,995 s on 16 vCPUs (Intel Xeon).", "the phases relaxed again in LDA, in our DFT code, with steps from PET-MAD (95 atoms): 198 s on 8 vCPUs (Intel Xeon).", "LDA relaxations and responses to fields and strains, for 3 phases, in our DFT code (95 atoms): 1,222 s on 16 vCPUs (AMD EPYC).", "HSE06 single points in our DFT code, with a search for lower electronic states (95 atoms): 30 s on one H100."]}